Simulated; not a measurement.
{"series": "RhO(acac)* → RhO* + acac* (acac is acetylacetonate, C5H7O2), on the clean faces of conductors", "what_changes": "the face", "about": "These values are gathered from the members' own records, and the series may have further members that aren't given here. A pair of members is compared in the methods that have both. The methods disagree on it if two put it in opposite orders, each by more than any stated margin, and it's otherwise too close to tell if one is within that margin. Signs are counted likewise. A percentage is null where the mean size is within the margin. Agreement between methods doesn't show that they're right.", "quantities": [{"quantity": "the reaction's energy, in eV", "methods_and_checks": ["Plane-wave PAW DFT. rev-vdW-DF2 made the structures and vibrations, from starts that learned potentials proposed, and r²SCAN+rVV10, optB88-vdW and RPBE are single points on those structures. optB88-vdW is close kin to rev-vdW-DF2, so their agreement shows little, and RPBE has no dispersion, so it binds large fragments too weakly. A star marks what is adsorbed. Each fragment is alone in its cell on a clean face, where a film that grows is crowded and rough. Energies are electronic, with no zero-point energy unless they say so. Against 9 binding energies of H, O and small molecules on Ru, Rh and Ir, derived from measurements, the mean absolute error was 0.33 eV (29% of the mean size) in rev-vdW-DF2, 0.49 (43%) in r²SCAN+rVV10, 0.33 (29%) in optB88-vdW and 0.29 (25%) in RPBE. In rev-vdW-DF2, all of them were too strong. RPBE's error is mostly that of NH₃ and two alkanes, which it binds too weakly or not at all. In rev-vdW-DF2, 7 differences between them of over 0.2 eV (0.61 on average) were 25% off, and 100% had the right sign. So rev-vdW-DF2 missed our pass mark (0.2 eV and 25%, with differences under 50% off and 85% right in sign). Trends between faces are barely tested. No measured case had a halogen, a precursor or a large ligand, or was on Mo or a compound. In all 26 whole reactions that were checked against tabulated enthalpies (of metal halides, carbonyls and RuO₄), all four methods put the way from the gaseous precursor to the film too far uphill, by a mean 1.6 to 1.9 eV a molecule (47% to 57% of the mean size). Their spread doesn't show this error, and how it's shared among the steps is unknown."], "members": [{"member": "Rh(100)", "rev-vdW-DF2": 0.32, "r²SCAN+rVV10": 0.36, "optB88-vdW": 0.36, "RPBE": 0.21}, {"member": "Rh(111)", "rev-vdW-DF2": 0.71, "r²SCAN+rVV10": 0.69, "optB88-vdW": 0.81, "RPBE": 0.99}, {"member": "Rh(211)", "rev-vdW-DF2": -0.18, "r²SCAN+rVV10": -0.17, "optB88-vdW": -0.16, "RPBE": -0.34}], "agreement": {"margin": 0.05, "all methods but RPBE": {"on_each_member's_sign": {"agree": 3, "disagree": 0}, "on_each_pair's_order": {"agree": 3, "disagree": 0}}, "all methods": {"on_each_member's_sign": {"agree": 3, "disagree": 0}, "on_each_pair's_order": {"agree": 3, "disagree": 0}}, "r²SCAN+rVV10 against rev-vdW-DF2": {"on_each_member's_sign": {"agree": 3, "disagree": 0}, "on_each_pair's_order": {"agree": 3, "disagree": 0}, "mean_difference": 0.01, "mean_absolute_difference_as_percent_of_the_mean_size": 5.8, "mean_absolute_difference_in_changes_between_members_as_percent_of_their_mean_size": 6.7}, "optB88-vdW against rev-vdW-DF2": {"on_each_member's_sign": {"agree": 3, "disagree": 0}, "on_each_pair's_order": {"agree": 3, "disagree": 0}, "mean_difference": 0.0533, "mean_absolute_difference_as_percent_of_the_mean_size": 13.2, "mean_absolute_difference_in_changes_between_members_as_percent_of_their_mean_size": 9.0}, "RPBE against rev-vdW-DF2": {"on_each_member's_sign": {"agree": 3, "disagree": 0}, "on_each_pair's_order": {"agree": 3, "disagree": 0}, "mean_difference": 0.00333, "mean_absolute_difference_as_percent_of_the_mean_size": 45.5, "mean_absolute_difference_in_changes_between_members_as_percent_of_their_mean_size": 49.4}}}, {"quantity": "the barrier, as the rise from the reactants to the highest of them, the top and the products, in eV", "methods_and_checks": ["Plane-wave PAW DFT. rev-vdW-DF2 made the structures and vibrations, from starts that learned potentials proposed, and r²SCAN+rVV10, optB88-vdW and RPBE are single points on those structures. optB88-vdW is close kin to rev-vdW-DF2, so their agreement shows little, and RPBE has no dispersion, so it binds large fragments too weakly. A star marks what is adsorbed. Each fragment is alone in its cell on a clean face, where a film that grows is crowded and rough. Energies are electronic, with no zero-point energy unless they say so. Against 15 barriers of small molecules on Ru, Rh, Ir and NiAl, derived from measurements (three are those of functionals that match molecular beams, one of them RPBE), the mean absolute error was 0.41 eV (46% of the mean size) in rev-vdW-DF2, 0.50 (55%) in r²SCAN+rVV10, 0.35 (39%) in optB88-vdW and 0.16 (18%) in RPBE. On average rev-vdW-DF2 put the 7 from the gas 0.56 eV (77%) too low, the 5 splittings on the surface 0.29 eV (31%) too low and the 3 recombinations 0.28 eV (22%) too high. In rev-vdW-DF2, 29 differences between them of over 0.2 eV (0.87 on average) were 58% off, and 86% had the right sign. So rev-vdW-DF2 missed our pass mark (0.2 eV and 25%, with differences under 50% off and 85% right in sign). RPBE met it. Trends between faces are barely tested. No measured case had a halogen, a precursor or a large ligand, or was on Mo or a silicide. In all 26 whole reactions that were checked against tabulated enthalpies (of metal halides, carbonyls and RuO₄), all four methods put the way from the gaseous precursor to the film too far uphill, by a mean 1.6 to 1.9 eV a molecule (47% to 57% of the mean size). Their spread doesn't show this error, and how it's shared among the steps is unknown."], "members": [{"member": "Rh(100)", "rev-vdW-DF2": 0.72, "r²SCAN+rVV10": 0.69, "optB88-vdW": 0.75, "RPBE": 0.82}, {"member": "Rh(111)", "rev-vdW-DF2": 1.36, "r²SCAN+rVV10": 1.3, "optB88-vdW": 1.37, "RPBE": 1.47}, {"member": "Rh(211)", "rev-vdW-DF2": 0.3, "r²SCAN+rVV10": 0.31, "optB88-vdW": 0.31, "RPBE": 0.32}], "agreement": {"margin": 0.05, "all methods but RPBE": {"on_each_member's_sign": {"agree": 3, "disagree": 0}, "on_each_pair's_order": {"agree": 3, "disagree": 0}}, "all methods": {"on_each_member's_sign": {"agree": 3, "disagree": 0}, "on_each_pair's_order": {"agree": 3, "disagree": 0}}, "r²SCAN+rVV10 against rev-vdW-DF2": {"on_each_member's_sign": {"agree": 3, "disagree": 0}, "on_each_pair's_order": {"agree": 3, "disagree": 0}, "mean_difference": -0.0267, "mean_absolute_difference_as_percent_of_the_mean_size": 4.2, "mean_absolute_difference_in_changes_between_members_as_percent_of_their_mean_size": 6.6}, "optB88-vdW against rev-vdW-DF2": {"on_each_member's_sign": {"agree": 3, "disagree": 0}, "on_each_pair's_order": {"agree": 3, "disagree": 0}, "mean_difference": 0.0167, "mean_absolute_difference_as_percent_of_the_mean_size": 2.1, "mean_absolute_difference_in_changes_between_members_as_percent_of_their_mean_size": 1.9}, "RPBE against rev-vdW-DF2": {"on_each_member's_sign": {"agree": 3, "disagree": 0}, "on_each_pair's_order": {"agree": 3, "disagree": 0}, "mean_difference": 0.0767, "mean_absolute_difference_as_percent_of_the_mean_size": 9.7, "mean_absolute_difference_in_changes_between_members_as_percent_of_their_mean_size": 8.5}}}]}